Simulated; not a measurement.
{"formula": "Ca4MnTa3N8", "space_group": "R-3m", "property": "band gap", "method": {"name": "HSE06, without phonons or spin–orbit coupling", "program": "dft", "known_error": "In our tests HSE06 left no gap in two magnets that are measured to have one of about 1 eV or more."}, "notes": ["The calculation keeps the crystal's symmetry, so it could miss a gap that needs orbitals or charges to order, or atoms to pair.", "The remaining notes are on the crystal's structure and ground state.", "r²SCAN can give a metal moments that are too large, or that the real one lacks, and can choose the wrong order."], "caution": "The crystal's structure or ground state is in some doubt; see the notes after the results.", "values": {"band_gap_eV": 0.0}, "structure": {"cell": {"a": 6.384, "c": 16.479}, "sites": [["Ca", "3a", 0, 0, 0], ["Ca", "9e", 0.5, 0, 0], ["Mn", "3b", 0, 0, 0.5], ["Ta", "9d", 0.5, 0, 0.5], ["N", "6c", 0, 0, 0.2376], ["N", "18h", 0.1589, 0.8411, 0.097]], "relaxed_in": "r²SCAN", "starting_structure": "a calculated one from the Alexandria database"}, "ground_state": {"method": "r²SCAN", "program": "dft", "energy_above_hull_meV_per_atom": 40, "band_gap_eV": 0.0, "band_gap_with_spin_orbit_eV": 0.0, "magnetic_order": "ferromagnetic"}, "notes_on_the_results": {"notes": ["Neither spin has a gap at the Fermi level in HSE06.", "The remaining notes are on the crystal's structure and ground state.", "Without a U, r²SCAN may turn an insulating nitride with moments into a metal: in our tests HSE06 opened a gap of over 0.3 eV in 12 of 40 such metals."]}, "run_times": {"this_property": ["HSE06 single point with band energies, 2 runs (16 atoms, 75 k-points, bands at 10 k-points, spin-polarised): 82 to 85 s each on 16 vCPUs (AMD EPYC).", "PBEsol+U single point, 2 runs (16 atoms, 16 k-points, spin-polarised): 8 to 9 s each on 4 vCPUs (AMD EPYC).", "PBEsol+U search for the lowest filling of the orbitals (16 atoms, 16 k-points, spin-polarised, light settings): 49 s on 4 vCPUs (AMD EPYC).", "Together these used 49 vCPU-minutes."]}}